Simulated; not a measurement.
{"film": "amorphous In–Ga oxide (In:Ga = 1:2)", "defect": "one H in an oxygen vacancy", "series": "Single H atoms in oxygen vacancies in amorphous In–Ga oxide (In:Ga = 1:2), from site to site", "method": "Plane-wave PAW DFT in our DFT code, at the one k-point (¼, ¼, ¼) and at the film's own fixed lattice. r²SCAN found the structures, with the middle of a smooth cutoff at 330 eV in the searches and then at 540 eV. HSE06, DD-PBE0 and HISS are single points at those structures, at 510 eV. DD-PBE0 has 1/ε∞ = 0.284 of exact exchange, by the film's calculated ε∞, and HISS is a double range-separated hybrid. An even number of electrons was relaxed without spin, and then tested for a lower magnetic state in r²SCAN, but in the hybrids only at saddles with a narrow gap. \"HSE06, relaxed\" is no single point, but has each structure converged again in HSE06. At each charge DFT relaxed starting structures about the site, and for a full shell that stayed there a learned potential proposed more. The lowest form at the site was taken, which needn't be the lowest in the cell. Where hops were searched, it then settled, step by step, into any lower minimum that it reaches with its electrons kept, either over less than 0.2 eV or, if that minimum is no hop away, by a way no higher than its lowest hop. Values are for the settled form unless they say otherwise. Only forms with the H on metal were searched, and a hydroxyl beside trapped electrons may lie lower. Further electrons count as the defect's if a metal within 4.2 Å of the H has a good share of them, so their trap may be a new bond beside it. Some starts at −1 moved metals or an O by 1 to 3 Å to make room for one, and how fast such a form arises is unknown. The learned potential followed up only the first round of those starts, and only where that gave a new or lower form. A formation energy has the Fermi level at the conduction edge, counts O from ½O₂ and H from ½H₂ at rest, and has Kumagai and Oba's correction for a charge's images. A level (q/q′) is the Fermi level at which those charges tie. Levels are counted from the same method's conduction edge in the perfect cell, with its atoms at rest, so a negative one is in the gap and a positive one in the band. That edge is at Γ, from a 2×2×2 mesh. Electrons that spread over more than a quarter of the atoms are the band's, and give no value. Atoms' shares and charges, lengths and harmonic wavenumbers are r²SCAN's. A free energy adds the ideal gas and three modes for each atom that comes or goes, and no other change in the film's vibrations or edges. To see whether the glass itself had relaxed, each full shell's form was undone, with any missing O put back in the best of up to 25 holes. A form one hop away wasn't, and may include such a gain. It's the end of one of the lowest few hops, and others may end lower. In, Ga and Zn count as bonded to O within 2.65, 2.35 and 2.5 Å, and to H within 2.45, 2.2 and 2.25. A bond to O is broken or made if it passes that by 0.15 Å on both sides. Coordinates are in Å from the O, the vacant site, the H or the middle of two H.", "film's_making": "The film is modelled by 8 cubic, periodic and stoichiometric cells of 180 atoms, with no surface and no hydrogen of their own. A learned potential cooled each from a melt, at 10 K/ps from 1,900 to 700 K, at no pressure. r²SCAN relaxed the cells to zero pressure, though a cube keeps a shear stress of about 1 GPa, and aged them: it put a vacancy (neutral, and +2) or a proton at each O, or a hydride beside each metal atom, relaxed, undid that and relaxed again, and kept any form that was over 0.04 eV lower with no O–O or metal–metal bond. A wider search can still find lower ones. A sputtered or ALD film isn't made so, and its structure may differ.", "known_errors": "At 34 sites r²SCAN's search was repeated with twice the effort and another seed. Of their 60 forms, 49 kept their energy within 0.05 eV. Seven came out lower, by up to 0.4 eV (about 30% of r²SCAN's gap), and four higher, by up to 0.75. Forms in five compositions were relaxed again in cells eight times as large, in r²SCAN at the lower cutoff and with no new search. Some bare vacancies then gave their electrons to the band, and fell by 0.4 to 1.5 eV (30% of r²SCAN's gap or more), so the small cell can hold forms that a film wouldn't. They were all three neutral ones whose filled level lay within 0.3 eV of the conduction edge, three of 13 from there to 0.7, and seven of nine at +1 within 0.6, but none of 13 deeper forms. With electrons kept at the defect, 39 levels moved by 0.05 eV (root mean square; 4% of that gap), and 81 formation energies by 0.06, but 20 others, in which more than five atoms move over 0.5 Å, by 0.18 (15%). At the same structures, 16 r²SCAN levels differed in VASP by 0.04 eV, and 40 formation energies by 0.07 (root mean squares; 3 and 5% of the gap). From each method's conduction edge, 29 levels lay on average 0.57 eV higher in r²SCAN than in the RPA with G₀W₀'s edge, and 0.40 higher in HSE06 (19 and 14% of G₀W₀'s gap). DD-PBE0's and HISS's differed from the RPA's by 2 and 5% of it (root mean squares), though their gaps are 17% wider. Those tests were made before starts that rearrange the film were added at −1. With about twice the starts, that form's energy then stayed within 0.05 eV at 11 of 16 sites, fell at two, by up to 0.7 eV (about half of r²SCAN's gap), and rose at three, by up to 0.5. In cells eight times as large, 20 forms with two electrons trapped beside one H were relaxed again too. Five of the nine whose filled level lay over r²SCAN's conduction edge or within 0.3 eV of it gave them to the band, but none of 11 deeper ones. With their electrons kept, their levels moved by 0.05 eV (root mean square; 3% of r²SCAN's gap). ", "lab_check": "We found no measured thermodynamic level or formation energy of this defect in an amorphous film, so those and their trends with composition are unchecked. In crystalline ZnO, r²SCAN makes H on an O site a shallow donor, as is observed. Five of hydrogen's harmonic wavenumbers in crystalline ZnO and In₂O₃ were 5.3% from measured ones in r²SCAN (root mean square, with the stretches' anharmonicity taken out), which just misses our bar of 5%. This defect's two were 8% low and 5% high. HSE06's gap of amorphous InGaZnO₄ is 21% under measured ones, and DD-PBE0's and HISS's are 8 to 9% over.", "cell": {"atoms": "In24 Ga48 O108", "side_Å": 12.97, "film's_density_g/cm³": 5.82}, "site": "cell 3, site 99 (Ga3), an O that was chosen at random, apart from its cell's others", "that_O_in_the_perfect_film": {"its_metals_(and_how_many_O_each_has)": "Ga at 1.88 Å (4 O), Ga at 1.91 Å (4 O), Ga at 1.95 Å (4 O)", "Bader_charge_e": -1.33, "electron's_potential_energy_over_the_mean_at_O_eV": -0.55, "atoms_within_3.5_Å_xyz": "O 0.00 0.00 0.00; Ga 1.09 -1.44 -0.50; Ga 0.54 1.83 0.04; Ga -1.82 0.02 0.69; O -2.15 1.69 0.02; O -1.34 -0.23 2.45; O 0.21 -2.14 -1.97; O 2.74 -0.67 -0.85; O 0.09 2.43 1.67; O 2.34 -0.02 2.11; O 0.23 2.78 -1.49; O 2.40 2.07 0.15; In 0.58 0.95 3.02; O -0.63 0.73 -3.13; O -1.45 -2.96 0.19; O 1.53 -2.96 0.45; Ga 3.30 0.43 0.55; In -1.79 2.04 -2.01; O -3.26 -1.03 0.11"}, "cell's_gap_eV": {"r²SCAN": 1.88, "HSE06": 2.96, "DD-PBE0": 3.99, "HISS": 3.95, "HSE06, relaxed": 3.03}, "calculated_static_permittivity_in_the_correction": 12.8, "charges": [{"charge": "+1", "starting_structures": "27", "hydrogen_is": "H on metal", "hydrogen": [{"nearest_O_Å": 2.39, "its_metals": "Ga at 1.59 Å (3 O), Ga at 2.03 Å (4 O)", "Bader_charge_e": -0.43}], "from_the_chosen_site_Å": 0.53, "film's_change": {"furthest_move": "O by 1.03 Å", "move_over_0.5_Å": "3 O and 1 Ga", "bonds_broken": "3 In–O", "bonds_made": "3 Ga–O"}, "atoms_within_3.5_Å_xyz": "H 0.00 0.00 0.00; Ga 0.71 -1.28 -0.62; Ga -0.13 2.02 -0.14; O -1.91 1.38 -0.36; O 2.40 -0.56 -0.99; O 1.81 0.16 1.99; O 1.77 2.16 -0.01; O -1.69 -0.19 2.24; O -0.24 -1.92 -2.07; Ga 2.76 0.60 0.43; Ga -2.83 0.52 0.97; O 1.07 -2.84 0.30; In 0.01 1.12 2.88; O -0.35 2.67 1.55; O -1.97 -2.77 0.07; O -0.28 3.00 -1.70", "H's_wavenumbers_cm⁻¹": [1780, 750, 634], "formation_energy_eV": {"r²SCAN": 3.4, "HSE06": 3.46, "DD-PBE0": 3.93, "HISS": 4.15, "HSE06, relaxed": 3.47}, "of_which_the_images'_correction_in_r²SCAN_eV": 0.07, "to_add_for_a_free_energy_eV": {"for its O, against 0.2 bar of O₂": {"100 °C": -0.39}, "for its H, against 0.05 bar of H₂": {"100 °C": 0.31}, "note": "Those two gases can't be in equilibrium together. In H₂, water sets a far lower potential for O, which wasn't calculated."}}, {"charge": "0", "starting_structures": "11, of which 8 gave electrons to the conduction band and 1 trapped their charge elsewhere in the film", "hydrogen_is": "H on metal", "hydrogen": [{"nearest_O_Å": 2.293, "its_metals": "Ga at 1.57 Å (3 O)", "Bader_charge_e": -0.46}], "trapped_electrons": {"of_the_highest_filled_level": "Ga with 3 O has 25% (and gains 0.46 e), Ga with 3 O has 17% (and gains 0.33 e)", "closest_of_those_metals": "Ga–Ga at 2.74 Å, against 3.11 in the perfect film"}, "from_the_chosen_site_Å": 0.64, "film's_change": {"furthest_move": "O by 1.68 Å", "move_over_0.5_Å": "2 O", "bonds_broken": "1 Ga–O", "bonds_made": "1 Ga–O"}, "trapped_electrons'_Kohn–Sham_level_eV": {"r²SCAN": -1.11, "HSE06": -1.82, "DD-PBE0": -2.8, "HISS": -2.59, "HSE06, relaxed": -1.77}, "formation_energy_eV": {"r²SCAN": 5.75, "HSE06": 5.7, "DD-PBE0": 5.75, "HISS": 6.07, "HSE06, relaxed": 5.68}}, {"charge": "−1", "starting_structures": "112, of which 39 gave electrons to the conduction band, 12 trapped their charge elsewhere in the film and 4 went to another place or bonding", "hydrogen_is": "H on metal", "hydrogen": [{"nearest_O_Å": 2.386, "its_metals": "Ga at 1.56 Å (3 O)", "Bader_charge_e": -0.43}], "trapped_electrons": {"of_the_highest_filled_level": "In with 4 O has 20% (and gains 0.72 e), Ga with 3 O has 16% (and gains 0.50 e)", "closest_of_those_metals": "In–Ga at 2.62 Å, against 3.35 in the perfect film"}, "from_the_chosen_site_Å": 0.96, "film's_change": {"furthest_move": "O by 1.97 Å", "move_over_0.5_Å": "4 O and 1 Ga", "bonds_broken": "1 In–O", "bonds_made": "1 Ga–O"}, "atoms_within_3.5_Å_xyz": "H 0.00 0.00 0.00; Ga -1.16 0.58 0.87; Ga 2.11 -0.84 -0.47; O 2.20 0.89 0.23; O 1.05 -1.54 -1.81; O -0.76 -2.52 0.31; O -2.66 -0.51 0.38; O -1.62 2.23 0.20; O -0.73 0.44 2.71; Ga -0.74 -2.32 -1.55; In -0.90 2.56 -1.73; O 0.18 1.30 -2.96; Ga 1.89 2.75 0.32; O 2.36 -2.37 0.58; O 0.76 2.82 1.73; O -1.66 -1.23 -2.75", "H's_wavenumbers_cm⁻¹": [1909, 761, 553], "trapped_electrons'_Kohn–Sham_level_eV": {"r²SCAN": -1.0, "HSE06": -1.72, "DD-PBE0": -2.67, "HISS": -2.42, "HSE06, relaxed": -1.75}, "formation_energy_eV": {"r²SCAN": 4.96, "HSE06": 4.53, "DD-PBE0": 4.14, "HISS": 4.5, "HSE06, relaxed": 4.49}, "of_which_the_images'_correction_in_r²SCAN_eV": 0.08, "to_add_for_a_free_energy_eV": {"for its O, against 0.2 bar of O₂": {"100 °C": -0.39}, "for its H, against 0.05 bar of H₂": {"100 °C": 0.31}, "note": "Those two gases can't be in equilibrium together. In H₂, water sets a far lower potential for O, which wasn't calculated."}}], "level_(+1/−1)_from_the_conduction_edge_eV": {"r²SCAN": 0.78, "HSE06": 0.54, "DD-PBE0": 0.1, "HISS": 0.18, "HSE06, relaxed": 0.51}, "stable_charge_at_the_conduction_edge,_before_any_hop": {"r²SCAN": "+1", "HSE06": "+1", "DD-PBE0": "+1", "HISS": "+1", "HSE06, relaxed": "+1"}, "those_methods_agree_on_it": true, "formation_energy_of_this_site's_vacancy_with_no_H,_before_any_settling_elsewhere,_by_charge_eV": {"+2": {"r²SCAN": 4.13, "HSE06": 4.32, "DD-PBE0": 5.25, "HISS": 5.44, "HSE06, relaxed": 4.39}, "0": {"r²SCAN": 4.31, "HSE06": 4.2, "DD-PBE0": 4.3, "HISS": 4.78, "HSE06, relaxed": 4.17}}, "energy_of_filling_it_from_H₂,_for_each_H,_with_electrons_at_the_conduction_edge_eV": {"from charge 0 to +1": {"r²SCAN": -0.91, "HSE06": -0.74, "DD-PBE0": -0.37, "HISS": -0.64, "HSE06, relaxed": -0.7}, "from charge +2 to +1": {"r²SCAN": -0.73, "HSE06": -0.87, "DD-PBE0": -1.32, "HISS": -1.29, "HSE06, relaxed": -0.91}}, "note_on_the_runs": "A run of rough relaxations has up to four, with the time of all and the steps of the longest.", "run_times": ["rough r²SCAN relaxations of a search, in our DFT code, 19 runs (180 atoms): 57 to 633 s each on 8 vCPUs (AMD EPYC, Intel Xeon).", "relaxations with a learned potential, and not DFT, 2 runs (180 atoms): 4 to 6 s each on one shared H100.", "rough r²SCAN relaxations of a search, in our DFT code, 58 runs (180 atoms): 150 to 2,381 s each on 4 vCPUs (AMD EPYC, AMD EPYC 9755, Intel Xeon).", "r²SCAN relaxation and single point, in our DFT code, 5 runs (180 atoms): 154 to 613 s each on 8 vCPUs (AMD EPYC, AMD EPYC 9755).", "single points in HSE06, DD-PBE0, HISS, with the search for lower states, in our DFT code, 2 runs (180 atoms): 831 to 1,301 s each on 16 vCPUs (AMD EPYC, Intel Xeon).", "HSE06 relaxation and single point, in our DFT code, 2 runs (180 atoms): 543 to 572 s each on 16 vCPUs (AMD EPYC).", "r²SCAN force constants by finite differences, in our DFT code, 3 runs (180 atoms): 365 to 505 s each on 8 vCPUs (AMD EPYC 9755, Intel Xeon).", "single points in HSE06, DD-PBE0, HISS, with the search for lower states, in our DFT code, 2 runs (180 atoms): 43 to 142 s each on one H100.", "HSE06 relaxation and single point, in our DFT code, 2 runs (180 atoms): 27 to 64 s each on one H100.", "the molecule O₂ in each method, in our DFT code (2 atoms): 44 s on one H200.", "the molecule H₂ in each method, in our DFT code (2 atoms): 43 s on one H200.", "single points in HSE06, DD-PBE0, HISS, with the search for lower states, in our DFT code (180 atoms): 37 s on one H200.", "HSE06 relaxation and single point, in our DFT code (180 atoms): 19 s on one H200.", "single points in r²SCAN, HSE06, DD-PBE0, HISS, with the search for lower states, in our DFT code (180 atoms): 122 s on one H200.", "single points in HSE06, with the search for lower states, in our DFT code (180 atoms): 35 s on one H200."]}